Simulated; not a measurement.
{"fragment": "CHCHCHCHC", "formula": "C5H4", "face": "tetragonal MoSi₂(112)", "about": "Part of a network of reactions for the thermal atomic layer deposition of MoSi2 on itself. The slab was cut from the crystal at rev-vdW-DF2's lattice (a = 3.215, c = 7.867 Å), and is 8.3 Å thick, with its lowest 57% of atoms held and Si outermost. In rev-vdW-DF2 it had the lowest surface energy of 19 endings of 9 low-index faces that aren't polar, each in its smallest cell, at chemical potentials midway between those of the film's equilibria with its two neighbouring solids. In rev-vdW-DF2's tests of this slab with Cl, CO and an adatom, a finer k-mesh than the energies' moved an energy of adsorption by up to 0.02 eV (1.8%), a wider cell (where the site was the same) by 0.03 eV (2.3%), and more held layers by 0.09 eV (7.4%), where the percentages are of those energies' mean size. Its outer atoms shift off their symmetric places, in patterns that lie within 0.02 eV a cell of one another. The film is taken to be this form of the crystal, though it may grow in another, or be amorphous.", "method": "Plane-wave PAW DFT. rev-vdW-DF2 made the structures and vibrations, from starts that learned potentials proposed, and r²SCAN+rVV10, optB88-vdW and RPBE are single points on those structures. optB88-vdW is close kin to rev-vdW-DF2, so their agreement shows little, and RPBE has no dispersion, so it binds large fragments too weakly. A star marks what is adsorbed. Each fragment is alone in its cell on a clean face, where a film that grows is crowded and rough. Energies are electronic, with no zero-point energy unless they say so. The slab is Mo24Si60, with its lowest 48 atoms held, in a cell of 1.24 nm² by 25 Å, with a dipole correction. Its k-mesh is 2×2 shifted for structures and 3×3 for energies, which are extrapolated from a Gaussian smearing of 0.2 eV. Each energy had a search for lower electronic states. rev-vdW-DF2's also tested for a magnet, and the other methods have spin only where it found one. Free molecules and solids were relaxed in rev-vdW-DF2 too, in cells and meshes of their own, and each method has one cutoff for them and the slab. Atoms count as bonded within 1.22 times the sum of their covalent radii plus 0.1 Å, and hollows of different stacking aren't told apart. Wavenumbers are with the slab held still, so by the reduced mass the stretch of a bond to one of its atoms is too low, by up to about half where that atom is much the lighter.", "search": "The learned potential PET-MAD relaxed 112 starts, which were made by docking it at random sites. It then tried 96 changes to the lowest. Another learned potential relaxed 144 more starts. DFT relaxed 4 of the proposed structures.", "known_errors": ["Against 9 binding energies of H, O and small molecules on Ru, Rh and Ir, derived from measurements, the mean absolute error was 0.33 eV (29% of the mean size) in rev-vdW-DF2, 0.49 (43%) in r²SCAN+rVV10, 0.33 (29%) in optB88-vdW and 0.29 (25%) in RPBE. In rev-vdW-DF2, all of them were too strong. RPBE's error is mostly that of NH₃ and two alkanes, which it binds too weakly or not at all. In rev-vdW-DF2, 7 differences between them of over 0.2 eV (0.61 on average) were 25% off, and 100% had the right sign. So rev-vdW-DF2 missed our pass mark (0.2 eV and 25%, with differences under 50% off and 85% right in sign). Trends between faces are barely tested. No measured case had a halogen, a precursor or a large ligand, or was on Mo or a compound.", "A random 75 early fragments were searched again, about three times as hard and from another seed. In rev-vdW-DF2 that found a state over 0.1 eV lower (3% of a mean formation energy) in 6 of them, by at most 0.8 eV. The larger ones among them had had about 50 to 65 starts on PET-MAD, where later ones have 112."], "first_starts_that_became_something_else_on_PET-MAD": {"cyclo[CCHCHCHCH]*": 4, "cyclo[CCH(CHCH)CH]*": 3, "cyclo[CH(CHC)CHCH]*": 1}, "formation_energy_eV": {"reaction": "5 CH4(g) → CHCHCHCHC* + 8 H2(g)", "rev-vdW-DF2": 5.08, "r²SCAN+rVV10": 5.67, "optB88-vdW": 5.04, "RPBE": 6.78, "range": "1.74 eV, 31% of their mean size (0.63 eV without RPBE)", "signs": "agree"}, "in_rev-vdW-DF2": {"bonded": "C to 1 Mo and 2 Si; C to 1 Mo; C to 1 Si (×2); C to 2 Si", "bonds_to_the_slab_Å": {"C1–Si(s)": [1.87, 1.88], "C1–Mo(s)": [2.29], "C2–Mo(s)": [2.43], "C4–Si(s)": [1.93], "C6–Si(s)": [1.94], "C8–Si(s)": [1.93, 1.94]}, "own_bonds_Å": {"C1–C2": 1.44, "C2–H3": 1.1, "C2–C4": 1.53, "C4–H5": 1.1, "C4–C6": 1.55, "C6–H7": 1.11, "C6–C8": 1.51, "C8–H9": 1.11}, "bader_charge_e": -4.0, "bader_charges_e": {"C1": -1.53, "C2": -0.17, "H3": 0.03, "C4": -0.59, "H5": 0.02, "C6": -0.56, "H7": 0.0, "C8": -1.23, "H9": 0.03}, "work_function_eV": {"clean": 4.58, "with_it": 4.14}, "d_band_centre_of_the_bonded_atoms_when_clean_eV": -0.28, "largest_move_of_a_slab_atom_Å": 1.31, "poses_and_their_eV_above_it_on_the_structures_mesh": [["C to 1 Mo and 2 Si; C to 1 Mo; C to 1 Si (×2); C to 2 Si", 0.0], ["C to 1 Mo and 2 Si; C to 1 Si", 0.2], ["C to 1 Mo and 2 Si; C to 1 Mo; C to 2 Si", 0.23]], "structure_Å": "C1 0.00 0.00 0.77; C2 -1.32 -0.16 1.31; H3 -1.85 0.69 1.75; C4 -1.86 -1.55 1.67; H5 -2.37 -1.56 2.64; C6 -0.69 -2.56 1.58; H7 -0.20 -2.60 2.58; C8 -0.98 -3.96 1.10; H9 -1.40 -4.66 1.84; Mo(s) -1.29 -0.05 -1.12; Si(s) 0.57 -1.74 0.36; Si(s) 0.33 1.71 0.08; Si(s) -2.99 -1.57 0.11; Si(s) -2.18 -4.24 -0.41; Si(s) 0.39 -4.84 0.07"}, "notes_on_the_results": {"doubts": ["It moves an atom of the slab by 1.31 Å, so it doesn't simply lie on the face as that was cut."]}, "run_times": ["a search for a fragment's poses with the learned potential PET-MAD (93 atoms): 902 s on 16 vCPUs (Intel Xeon).", "relaxations with a learned potential, and not DFT (93 atoms): 25 s on one shared H100.", "rev-vdW-DF2 relaxation of a slab, 5 runs (84 to 93 atoms): 23 to 764 s each on 16 vCPUs (AMD EPYC, Intel Xeon).", "rev-vdW-DF2 single point on a slab, with a search for lower electronic states, 3 runs (84 to 93 atoms): 16 to 669 s each on 16 vCPUs (AMD EPYC, Intel Xeon).", "r²SCAN+rVV10 single point on a slab, with a search for lower electronic states, 2 runs (84 to 93 atoms): 92 to 114 s each on 16 vCPUs (AMD EPYC).", "optB88-vdW single point on a slab, with a search for lower electronic states, 2 runs (84 to 93 atoms): 29 to 35 s each on 16 vCPUs (AMD EPYC).", "RPBE single point on a slab, with a search for lower electronic states, 2 runs (84 to 93 atoms): 39 to 41 s each on 16 vCPUs (AMD EPYC).", "rev-vdW-DF2 force constants of an adsorbate by finite differences in the DFT code, 2 runs (93 atoms): 643 to 943 s each on 16 vCPUs (AMD EPYC, Intel Xeon)."]}